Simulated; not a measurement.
{"property": "XPS core-level shifts at a defect", "host": "litharge-type SnO", "formula": "SnO", "space_group": "P4/nmm", "defect": "F on a site of O next to a vacancy of Sn", "symbol": "F_O–v_Sn(-1)", "charge": -1, "series": ["Core-level shifts of F in litharge-type SnO", "Core-level shifts of the host's atoms around a guest on a site of O next to a vacancy of Sn in litharge-type SnO"], "method": "Every value is calculated by DFT, and not measured, in the plane-wave PAW program VASP 6.6.1. The cell has 120 sites, on a lattice from r²SCAN in our DFT code, with one mean-value k-point, a cutoff of 410 eV and the PAW files F, O and Sn_d. The start is the lowest state of this charge in an earlier search of many sites, shapes and spins, in r²SCAN and HSE06. Its relaxation is in the meta-GGA r²SCAN, as a closed shell. That state's bonds, charges and core levels are used to choose at most three atoms, within 5.5 Å of the defect. On that structure, r²SCAN, the screened hybrid HSE06 and the GGA PBEsol give each one's binding energy as the difference of two total energies (ΔSCF), without and with a whole core hole. Its electron leaves the cell, the valence electrons relax, and the atoms and the other core electrons are held. The hole has no spin, and there is no spin–orbit coupling. Such an energy holds a constant of the PAW file, so only its shift is given, from a reference in the same supercell. Our own code aligns each cell with the perfect one by its far atoms' core levels, and takes out the potential of a charged defect's images, as Kumagai and Oba's point charges (Phys. Rev. B 89, 195205) in the crystal's calculated static permittivity. Bader charges are from critic2, with the smooth valence density summed in the whole density's basins, so they can differ from all-electron ones. The warm-ups start from neutral atoms' density, which in a charged cell draws a harmless warning from VASP's mixer (BRMIX).", "definitions": "A positive shift is to a higher binding energy. It's that between two peaks of one sample, with one Fermi level, in the limit of few defects. A defect that moves the Fermi level also moves all the peaks together, which isn't counted. A charged defect's own potential is counted, with no screening by free carriers or by a nearby defect of the other sign. The initial-state part is from the Kohn–Sham core level in the ground state, and the screening part is the rest, which is negative where the electrons screen the hole better than at the reference. The final state is the one that an SCF with a closed shell reached, and there are no satellites, widths or intensities. Few atoms lie beside a dilute defect, so a shift doesn't show that its peak could be seen. A small v is a vacancy.", "lab_check": "This method missed its lab check, whose mark was a mean miss of 25%. On 36 shifts of a host's atom with one or two known bonds changed, r²SCAN's mean miss was 0.63 eV, or 56% of the measured shifts' mean size (59% in HSE06 and 52% in PBEsol). Of the 34 that were measured at 0.3 eV or more, it gave 33 the right sign and 1 almost no shift, but it gave the smaller shift of Si–H in silicon the wrong sign. All are lines of O, C, Si, Ge or As, so no metal's line was checked, and none was measured at a lone defect in a bulk crystal. They are of the same bond at a surface, at an interface or in a film, where its strain, screening and charge differ. Our shift was too large in 13 of the 14 where our defect was charged (mostly O–H), and too small in 15 of the 22 where it was neutral. On 6 shifts between two forms of a guest, mostly in heavily doped or implanted samples, r²SCAN's mean miss was 2.55 eV (89%), with every sign right. Most of that miss is from two shifts in SiO₂ between forms of opposite charge, which it made about 2.5 times too large.", "known_error": "In our tests in r²SCAN, a cell about twice as large moved 35 shifts at 16 charged defects by a mean 0.02 eV (1.5% of their mean size) and at most 0.08, and 12 shifts at 6 neutral ones by a mean 0.04 eV (6%) and at most 0.15, at a deep defect in silicon. A cutoff of 600 eV with harder PAW files for the light elements moved 20 shifts by a mean 0.01 eV (0.7%). Like atoms' core levels in the perfect cells differ by up to 0.04 eV, and mostly by under 0.01, so a shift of under 0.1 eV means little. Searching 61 defects again, with three times the random moves, found a lower state at 7 of their 183 stable charges (4%).", "lines": [{"line": "F 1s", "atom": "F1", "which": "the defect's own F", "neighbours_in_r²SCAN": "3 Sn at 2.27 to 2.34 Å and 4 O at 2.62 to 2.86 Å", "Bader_charge_in_r²SCAN_e": -0.81, "against": "the line of F_O(+1) in the same crystal", "shift_eV": {"r²SCAN": -0.81, "HSE06": -0.8, "PBEsol": -0.77}, "agreement_between_methods": "The three methods agree on the sign. They span 0.04 eV, or 5% of their mean size.", "parts_in_r²SCAN_eV": {"initial_state": -0.9, "screening": 0.09}, "alignment_and_images_included_in_r²SCAN_eV": -0.49, "reference_sites_in_r²SCAN": [{"neighbours": "4 Sn at 2.37 to 2.38 Å and 4 O at 2.62 to 2.63 Å", "Bader_charge_e": -0.84}]}, {"line": "Sn 3d", "atom": "Sn4", "which": "the Sn whose bonds the defect changes most, or one of several such, which is on or near a site of its own, 2.3 Å from the nearest part of the defect", "neighbours_in_r²SCAN": "3 O at 2.09 to 2.26 Å and 1 F at 2.34 Å", "Bader_charge_in_r²SCAN_e": 1.33, "against": "the line of Sn in the perfect crystal", "shift_eV": {"r²SCAN": -0.15, "HSE06": -0.14, "PBEsol": -0.15}, "agreement_between_methods": "The three methods agree on the sign. They span 0.01 eV, or 7% of their mean size.", "parts_in_r²SCAN_eV": {"initial_state": -0.18, "screening": 0.03}, "alignment_and_images_included_in_r²SCAN_eV": -0.33, "reference_sites_in_r²SCAN": [{"neighbours": "4 O at 2.23 Å", "Bader_charge_e": 1.32}]}, {"line": "O 1s", "atom": "O6", "which": "the O whose bonds the defect changes most, or one of several such, which is on or near a site of its own, 2.4 Å from the nearest part of the defect", "neighbours_in_r²SCAN": "3 Sn at 2.10 to 2.12 Å", "Bader_charge_in_r²SCAN_e": -1.28, "against": "the line of O in the perfect crystal", "shift_eV": {"r²SCAN": -0.63, "HSE06": -0.64, "PBEsol": -0.61}, "agreement_between_methods": "The three methods agree on the sign. They span 0.03 eV, or 5% of their mean size.", "parts_in_r²SCAN_eV": {"initial_state": -0.8, "screening": 0.17}, "alignment_and_images_included_in_r²SCAN_eV": -0.33, "reference_sites_in_r²SCAN": [{"neighbours": "4 Sn at 2.23 Å", "Bader_charge_e": -1.32}]}], "structure_in_r²SCAN": {"shape": "One F lies on a 4-fold site of O, with 3 Sn at 2.27 to 2.34 Å and 4 O at 2.62 to 2.86 Å. A 4-fold site of Sn is empty, 2.24 Å from the F.", "largest_force_eV_per_Å": 0.03, "triplet_above_the_closed_shell_at_this_structure_and_k_point_eV": 0.83, "nearest_and_most_shifted_atoms": {"columns": "atom, x, y and z (Å from the defect's middle), Bader charge (e), and initial-state shift (eV; F 1s, O 1s and Sn 3d) from its own site in the perfect crystal, or for one of the defect's own atoms from its reference", "rows": ["F1 0.957 -0.033 0.579 -0.81 -0.90", "Sn2 0.866 -1.994 1.721 +1.34 -0.15", "Sn3 2.902 -0.002 -0.636 +1.33 -0.02", "Sn4 0.887 2.002 1.734 +1.33 -0.18", "O5 -0.921 2.118 0.693 -1.28 -0.73", "O6 -3.045 0.039 0.699 -1.28 -0.80", "O7 -0.976 -2.113 0.724 -1.28 -0.71", "O8 2.787 1.845 0.527 -1.31 -0.17", "O9 2.838 -1.860 0.538 -1.31 -0.17", "Sn10 -2.800 1.889 1.687 +1.33 -0.47", "Sn11 -2.849 -1.822 1.693 +1.32 -0.46", "Sn12 0.917 1.909 -3.216 +1.32 -0.13", "Sn13 -4.714 0.052 -0.573 +1.31 -0.42", "Sn14 -2.860 1.933 -3.205 +1.32 -0.12", "Sn15 0.930 -1.879 -3.218 +1.32 -0.12", "Sn16 -0.946 3.804 -0.569 +1.31 -0.33", "O17 -4.813 -1.912 0.495 -1.32 -0.37", "O18 -4.792 2.022 0.529 -1.32 -0.37"]}, "references": {"F_O(+1)": "One F lies on a 4-fold site of O, with 4 Sn at 2.37 to 2.38 Å and 4 O at 2.62 to 2.63 Å."}, "primitive_cell_Å": ["3.8079 0.0000 0.0000", "0.0000 3.8079 0.0000", "0.0000 0.0000 4.9387"], "supercell_matrix": [[-1, -2, 2], [2, 1, 2], [-2, 3, 0]], "nearest_image_Å": 13}, "run_times": ["r²SCAN relaxation in VASP, with core levels and a triplet's single point, 2 runs (119 to 120 atoms): 669 to 728 s each on 16 vCPUs (AMD EPYC, Intel Xeon).", "r²SCAN relaxation of the perfect cell in VASP, with core levels (120 atoms): 358 s on 16 vCPUs (Intel Xeon).", "r²SCAN single point in VASP, and its Bader charges in critic2, 3 runs (119 to 120 atoms): 302 to 309 s each on 16 vCPUs (AMD EPYC, Intel Xeon).", "r²SCAN single points without a core hole and with each, in VASP, from a semilocal warm-up, 4 runs (119 to 120 atoms): 776 to 1,772 s each on 16 vCPUs (AMD EPYC, Intel Xeon).", "HSE06 single point without a core hole, in VASP, from a semilocal warm-up, 3 runs (119 to 120 atoms): 1,103 to 1,135 s each on 16 vCPUs (AMD EPYC).", "HSE06 single point with a core hole, in VASP, from a semilocal warm-up, 6 runs (119 to 120 atoms): 1,371 to 2,070 s each on 16 vCPUs (AMD EPYC, Intel Xeon).", "PBEsol single points without a core hole and with each, in VASP, from a semilocal warm-up, 4 runs (119 to 120 atoms): 269 to 794 s each on 16 vCPUs (AMD EPYC, Intel Xeon).", "PBEsol single point without a core hole, in VASP, from a semilocal warm-up (120 atoms): 191 s on 16 vCPUs (AMD EPYC)."]}